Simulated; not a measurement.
{"formula": "Zn3In2Se6", "space_group": "R3", "property": "phonon spectrum", "method": {"name": "harmonic phonons by finite displacements in r²SCAN+rVV10", "program": "The DFT code for the forces and phonopy 4.13 for the dynamical matrices, with our own scripts for the force constants, their interpolation and the sums", "known_error": "In our tests of r²SCAN on insulators without moments, the highest optical frequency at Γ, without any longitudinal shift, was typically 1.3% from the measured one (91 crystals) and the entropy at 298 K 1.2% (62), with nine in ten within about 6 and 4%, but one soft polar mode was 30% too low. Those tests had phonopy's usual interpolation, and not this one, which hasn't been tested against measurement. It's least sure for the softest sound waves, which it can make too stiff or too soft, and so for the displacements, above all in layers, chains or molecules."}, "notes": ["The force constants are from frozen waves at 4 distinct wavevectors, on a superlattice that is at least 13 Å across.", "The LO–TO splitting is from Born charges and ε∞ found by perturbation theory with r²SCAN.", "The optical frequencies at Γ are without the shift of the longitudinal modes.", "The sums over the modes are given whether or not the crystal survives to each temperature, and leave out anharmonicity and thermal expansion.", "An instability between the calculated wavevectors could be missed, as could a weak one to a uniform strain.", "The Debye temperature is that of a Debye spectrum with the same mean frequency, and can lie far from the usual one, which rests on the sound waves.", "Wavevectors q are in the reciprocal axes of the conventional cell.", "The remaining notes are on the crystal's structure and ground state.", "The gap in r²SCAN+rVV10 is typically 20 to 30% too narrow, by our tests."], "values": {"has_imaginary_modes": false, "highest_frequency_cm-1": 251, "optical_frequencies_at_gamma_cm-1": [46, 46, 58, 66, 66, 71, 85, 85, 95, 95, 133, 153, 168, 168, 175, 178, 178, 185, 193, 193, 195, 200, 208, 208, 208, 222, 222, 231, 238, 238], "highest_longitudinal_frequency_at_gamma_cm-1": 251, "frequencies_at_zone_boundary_cm-1": {"q = (0, 0, 3/2)": [34, 34, 42, 42, 64, 73, 73, 81, 82, 82, 87, 94, 94, 121, 145, 154, 164, 164, 176, 176, 187, 195, 195, 201, 208, 208, 211, 222, 222, 226, 238, 238, 240], "q = (1/2, 0, 1/2)": [44, 45, 50, 56, 59, 63, 64, 67, 72, 78, 81, 89, 96, 120, 142, 165, 170, 171, 180, 183, 185, 189, 192, 202, 205, 206, 212, 222, 224, 226, 236, 237, 246], "q = (0, 1/2, 1)": [46, 49, 50, 52, 62, 68, 71, 72, 74, 79, 83, 89, 97, 126, 136, 159, 165, 171, 176, 177, 187, 191, 193, 203, 205, 209, 212, 222, 225, 226, 235, 238, 244]}, "dispersion_cm-1": {"(ζ, 0, 0)": {"ζ = 0": [0, 0, 0, 46, 46, 58, 66, 67, 71, 85, 85, 95, 95, 133, 153, 168, 169, 175, 178, 183, 185, 193, 195, 196, 200, 208, 208, 217, 222, 227, 231, 238, 251], "ζ = 3/4*": [38, 45, 51, 57, 60, 65, 70, 72, 76, 78, 84, 87, 93, 121, 145, 159, 166, 172, 175, 179, 186, 192, 195, 201, 205, 208, 214, 219, 222, 226, 236, 237, 243], "ζ = 3/2": [46, 49, 50, 52, 62, 68, 71, 72, 74, 79, 83, 89, 97, 126, 136, 159, 165, 171, 176, 177, 187, 191, 193, 203, 205, 209, 212, 222, 225, 226, 235, 238, 244]}, "(ζ, ζ, 0)": {"ζ = 0": [0, 0, 0, 46, 46, 58, 66, 67, 71, 85, 85, 95, 95, 133, 153, 168, 169, 175, 178, 183, 185, 193, 195, 196, 200, 208, 208, 217, 222, 227, 231, 238, 251], "ζ = 1/3*": [39, 49, 53, 54, 57, 60, 67, 67, 70, 75, 83, 94, 100, 131, 139, 155, 171, 174, 176, 178, 184, 190, 195, 202, 204, 207, 212, 223, 224, 226, 236, 241, 242], "ζ = 1/2": [46, 49, 50, 52, 62, 68, 71, 72, 74, 79, 83, 89, 97, 126, 136, 159, 165, 171, 176, 177, 187, 191, 193, 203, 205, 209, 212, 222, 225, 226, 235, 238, 244]}, "(0, 0, ζ)": {"ζ = 0": [0, 0, 0, 46, 46, 58, 66, 66, 75, 85, 85, 95, 95, 133, 154, 168, 168, 176, 178, 178, 192, 193, 193, 197, 204, 208, 208, 221, 222, 222, 238, 238, 243], "ζ = 3/4*": [21, 22, 44, 46, 52, 59, 64, 76, 81, 86, 87, 93, 95, 127, 150, 161, 164, 171, 176, 177, 189, 193, 194, 200, 208, 208, 208, 221, 223, 224, 238, 238, 241], "ζ = 3/2": [34, 34, 42, 42, 64, 73, 73, 81, 82, 82, 87, 94, 94, 121, 145, 154, 164, 164, 176, 176, 187, 195, 195, 201, 208, 208, 211, 222, 222, 226, 238, 238, 240]}}, "density_of_states": {"bin_width_cm-1": 20, "percent_of_modes": [0, 2, 12, 15, 9, 0, 3, 4, 12, 11, 13, 14, 3]}, "mean_frequency_cm-1": 145, "mean_frequency_by_element_cm-1": {"Zn": 142, "In": 127, "Se": 152}, "debye_temperature_of_the_mean_frequency_K": 277, "widest_gap_cm-1": 19, "branch_groups": [{"branches": 13, "range_cm-1": [0, 100], "kinetic_energy_percent": {"Se": 45, "Zn": 29, "In": 26}}, {"branches": 20, "range_cm-1": [119, 251], "kinetic_energy_percent": {"Se": 61, "Zn": 26, "In": 13}}], "zero_point_energy_meV_per_atom": 26.9, "vibrational_free_energy_meV_per_atom": {"50 K": 26, "100 K": 20, "200 K": -3, "298 K": -37, "600 K": -186, "1000 K": -444}, "vibrational_entropy_J_per_K_mol_atoms": {"50 K": 5.8, "100 K": 15.0, "200 K": 29.0, "298 K": 38.2, "600 K": 55.2, "1000 K": 67.9}, "isochoric_heat_capacity_J_per_K_mol_atoms": {"50 K": 9.3, "100 K": 17.2, "200 K": 22.5, "298 K": 23.8, "600 K": 24.6, "1000 K": 24.8}, "isochoric_specific_heat_at_298_K_J_per_g_K": 0.291, "mean_on_site_force_constant_N_per_m": {"Zn": 95, "In": 147, "Se": 127}, "rms_displacement_along_one_axis_at_298_K_Å": {"Zn": 0.121, "In": 0.113, "Se": 0.107}, "rms_displacement_along_one_axis_at_0_K_Å": {"Zn": 0.05, "In": 0.042, "Se": 0.044}, "rms_displacement_by_axis_at_298_K_Å": {"Zn": {"c": 0.123, "perpendicular to c": 0.119}, "In": {"c": 0.11, "perpendicular to c": 0.114}, "Se": {"c": 0.107, "perpendicular to c": 0.107}}}, "structure": {"cell": {"a": 6.956, "c": 19.848}, "sites": [["Zn", "9b", 0.0016, 0.3139, 0], ["In", "3a", 0, 0, 0.1632], ["In", "3a", 0, 0, 0.4964], ["Se", "3a", 0, 0, 0.2957], ["Se", "3a", 0, 0, 0.6279], ["Se", "3a", 0, 0, 0.9503], ["Se", "9b", 0.0363, 0.3699, 0.456]], "relaxed_in": "r²SCAN+rVV10", "starting_structure": "a calculated one, made by putting other elements into a structure from the Materials Project or the Crystallography Open Database and relaxing it with the learned potential PET-OMat"}, "ground_state": {"method": "r²SCAN+rVV10", "program": "dft", "energy_above_hull_meV_per_atom": 19, "magnetic_order": "none"}, "notes_on_the_results": {"notes": ["For the interpolation, each force constant, apart from the dipoles' part, which is summed by Ewald's method, is shared among its pair's periodic images, with weights that fall as the seventh power of their distance, and the shares are then adjusted to meet Born and Huang's conditions of rotational invariance and zero stress. That leaves the modes at the superlattice's own wavevectors as they were calculated.", "The zone's boundary is listed only where a wave doubles the cell. The softest mode there has 52% of its kinetic energy on Se, 25% on Zn and 23% on In, and moves the atoms mostly perpendicular to c.", "The dispersion's lines are in the reciprocal axes of the conventional cell, and run from Γ up to the wave that doubles the primitive cell. A point with * is interpolated, which is least sure for the lowest branches, and can make a real mode imaginary, or an imaginary one real. At ζ = 0 the longitudinal modes have their shift for that direction."]}, "run_times": {"this_property": ["r²SCAN+rVV10 single point (11 atoms, 128 k-points): 28 s on 4 vCPUs (AMD EPYC).", "r²SCAN+rVV10 single point, 99 runs: from 13 s (11 atoms, 128 k-points) to 71 s (22 atoms, 64 k-points) on 16 vCPUs, summing to 56 min.", "r²SCAN DFPT permittivity and Born charges with their ground state (11 atoms, 98 k-points, further k-points of its own for the field's response): 61 s on 16 vCPUs (AMD EPYC).", "phonopy, phonon spectrum and thermal properties from given force constants (11 atoms): 3 s on 4 vCPUs (AMD EPYC).", "phonopy, phonon spectrum and thermal properties from given force constants (11 atoms): 20 s on 1 vCPU (Intel Xeon).", "phonopy, phonon density of states from given force constants (11 atoms): 8 s on 1 vCPU (Intel Xeon).", "phonopy, phonon dispersion from given force constants (11 atoms): 1 s on 1 vCPU (Intel Xeon).", "Together these used 15 vCPU-hours."]}}